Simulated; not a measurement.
{"formula": "Ca2Ga2GeO7", "space_group": "P2_1", "property": "Bader charges", "method": {"name": "r²SCAN, with Bader's analysis of the density", "program": "our DFT code", "known_error": "In our tests on over 100 crystals, our DFT code's and VASP's mean charges of an element differed by 0.01 e in the median, and by about 0.3 e at most, in perchlorates, where our DFT code's match a calculation with all the electrons."}, "notes": ["Sites are numbered by element in the order of the structure's list, and are given only where an element's atoms differ by 0.05 e or more.", "A Bader charge is not an oxidation state: in a salt it's usually smaller, and in an alloy it also counts how the atoms share the space.", "Our own script averages the atoms' charges, and gives any maximum of the density on a bond between two like atoms of a non-metal or metalloid to those atoms.", "The remaining notes are on the crystal's structure and ground state.", "The gap in r²SCAN is typically 20 to 30% too narrow, by our tests."], "structure": {"cell": {"a": 5.183, "b": 7.878, "c": 7.905, "beta": 91.38}, "sites": [["Ca", "2a", 0.004, 0, 0.3942], ["Ca", "2a", 0.0259, 0.317, 0.0704], ["Ga", "2a", 0.4695, 0.5233, 0.8966], ["Ga", "2a", 0.497, 0.6673, 0.2558], ["Ge", "2a", 0.4519, 0.812, 0.6072], ["O", "2a", 0.1869, 0.024, 0.1109], ["O", "2a", 0.2168, 0.3074, 0.3912], ["O", "2a", 0.2901, 0.3332, 0.8206], ["O", "2a", 0.2979, 0.5661, 0.0931], ["O", "2a", 0.2815, 0.7479, 0.4204], ["O", "2a", 0.2994, 0.0097, 0.6331], ["O", "2a", 0.3025, 0.6859, 0.7609]], "relaxed_in": "r²SCAN", "starting_structure": "a calculated one from the Materials Project"}, "values": {"mean_charges_e": {"Ca": 1.66, "Ga": 1.9, "Ge": 2.4, "O": -1.36}, "charges_of_unlike_sites_e": {"Ga1": 1.86, "Ga2": 1.93, "O1": -1.39, "O2": -1.34, "O3": -1.36, "O4": -1.36, "O5": -1.35, "O6": -1.34, "O7": -1.38}, "mean_basin_volumes_Å3": {"Ca": 12.6, "Ga": 8.8, "Ge": 8.0, "O": 15.8}}, "ground_state": {"method": "r²SCAN", "program": "our DFT code", "energy_above_hull_meV_per_atom": 23, "magnetic_order": "none"}, "run_times": {"this_property": ["Our DFT code, r²SCAN single point with Bader charges (24 atoms, 126 k-points): 23 s on 16 vCPUs (AMD EPYC)."]}}